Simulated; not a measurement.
{"material": "amorphous SiO₂/largely crystalline HfO₂ with an oxide layer of Zr, at 3.6×10¹⁴ cations/cm²", "family": "thinner and thicker dipole layers between amorphous silica and largely crystalline hafnia", "design": {"dopant": "Zr", "codopant": null, "share": 50, "cations": 4}, "added_cations_1e14_per_cm2": {"Zr": 3.63}, "method": "Learned potentials made this structure. NEP89 quenched the two films, and PET-MAD relaxed them, and then, with every mass set to 25 u, melted the middle of the stack at 5000 K, held it at 3200 K for 4.5 ps, cooled it to 1400 K in 9 ps and then to 100 K, and relaxed it. r²SCAN at 500 eV (PAW, Γ point, dipole correction) then relaxed it for up to 12 steps, towards 0.12 eV/Å. Atoms tagged 0 stayed where the potentials put them, and those tagged 2 moved as one body. The undoped stacks' and crystalline oxides' values were calculated beforehand in the DFT code, with the same PAW files. A threshold shift is the vacuum step of a blank, which is the same stack with a layer of HfO₂, less this stack's. The blank's layer has as many cations as this one. What HSE06 adds to the blank is taken from a blank with eight. No cell was tested for whether bonds still join the silica to the hafnia.", "check_against_measurements": "At this dose the method failed its check. With La, Al and Y, mean shifts from the blank were 0.165 V off, where predicting no shift gives 0.166, though the three came out in the measured order. From the stack with no layer, which wasn't the check's zero, they were 0.05 V off. The measured values were interpolated or scaled from other doses, and the other elements and quantities are unchecked at this one. No measured shift was compared for Zr.", "limits": "There is no silicon channel, gate metal or fixed charge, and the layer was put at the interface by hand. The potentials have no explicit long-range electrostatics. PET-MAD's energies favour large dipoles more than r²SCAN's do, so it probably exaggerates differences between layers. The slab's free faces can set its gap. The melt's height is fixed by an assumed volume for each oxide, which the added thickness mostly repeats.", "note": "This is one small glass. Its step scatters from glass to glass by 0.6 to 1.2 V, depending on the layer, so only the mean of many is a prediction. A state's shares are as the DFT code divides it among the atoms, and another division would give other shares.", "zero_of_the_shifts": "The blank only adds HfO₂ to HfO₂, which should shift nothing, yet its vacuum step lies 0.21 ± 0.05 V from that of the stack with no layer, for an unknown cause. So the zero of these shifts is unsure by about that much, and those from the blank were mostly more negative than the measured ones. This layer's mean shift is negative from the blank and positive from the stack with no layer, so the calculation doesn't show which way it moves a threshold.", "threshold_shift_of_all_cells_V": {"mean": -0.005, "standard_error": 0.066, "cells": 126, "mean_from_the_stack_with_no_layer": 0.207}, "r2SCAN": {"vacuum_step_hafnia_less_silica_eV": -1.492, "slab_gap_eV": 4.469, "highest_filled_state_shares": {"O": 0.95, "Si": 0.01, "Hf": 0.04, "Zr": 0.0}, "lowest_empty_state_shares": {"O": 0.37, "Si": 0.01, "Hf": 0.2, "Zr": 0.42}, "threshold_shift_V": -0.123, "largest_force_left_eV_per_angstrom": 0.256, "dopants": {"Zr": {"effective_coordination_number": 4.37, "oxygen_bond_angstrom": 2.023, "share_of_its_oxygens_on_Si": 0.67, "share_of_its_oxygens_on_Hf": 0.4}}, "Si_O_Si_bridges": 40, "oxygens_on_one_Si": 17, "O_O_bonds": 0}, "structure_from_the_learned_potentials": {"cell_angstrom": [10.5, 10.5, 28.0], "elements": "O O Si O O O O Si O O O Si O O O Si O Si Si O O O O O O O Si O Si Si O O O Si O O Si O Si O Si O O O O Si O O Si O Si O O O O Si O O Si O O Si Si O O Si Si O Si Si O O O O Hf O O O O O O O O O Hf Hf O Hf Hf O O Hf O Hf O O O Hf O Hf Hf O O O O O O Hf Hf O O O Hf Hf O O Hf O Hf O O Hf O O O Hf O O O O Hf Hf O Hf O O O Hf O O O O Hf Hf O O Zr O O Zr O Zr Zr O O O", "tags": "100010011000011001001011001001101010111110011001111100111000010011110011221211122212221211122112112121212221221112121211222212211112221121112121111111111111", "positions_angstrom": [[4.556, 8.737, 10.383], [10.329, 9.98, 5.521], [3.38, 1.358, 6.224], [6.757, 5.049, 8.418], [0.733, 9.401, 10.093], [6.169, 8.656, 5.721], [4.841, 9.188, 7.903], [9.427, 10.046, 13.988], [5.407, 7.393, 12.421], [3.032, 5.545, 5.296], [8.821, 7.913, 5.597], [7.364, 7.682, 6.264], [7.902, 3.769, 6.449], [7.021, 7.702, 10.388], [2.822, 2.596, 10.373], [0.332, 0.782, 6.34], [10.494, 8.426, 7.629], [3.922, 2.199, 9.284], [10.331, 9.633, 8.719], [9.469, 2.91, 8.445], [9.131, 4.373, 10.573], [4.723, 3.605, 9.045], [4.951, 6.094, 10.087], [6.635, 10.043, 9.325], [10.488, 4.592, 6.741], [1.016, 7.548, 5.33], [10.216, 3.526, 9.754], [3.54, 8.05, 5.958], [9.413, 3.357, 6.885], [5.45, 7.459, 10.835], [1.752, 3.873, 12.493], [0.295, 0.471, 7.943], [0.349, 2.425, 10.767], [10.304, 8.426, 5.999], [4.788, 4.63, 17.092], [1.853, 0.997, 5.904], [0.242, 8.866, 11.556], [10.014, 7.149, 18.657], [1.772, 2.509, 11.592], [10.326, 2.041, 18.777], [10.005, 3.42, 17.929], [9.912, 2.078, 6.017], [6.963, 6.157, 5.961], [6.533, 4.204, 10.929], [0.852, 4.574, 9.21], [3.625, 4.202, 6.062], [1.872, 6.428, 7.462], [1.48, 8.683, 12.596], [7.521, 8.706, 9.219], [4.58, 0.842, 9.893], [5.727, 4.738, 9.633], [3.945, 6.952, 16.562], [3.558, 1.579, 7.831], [3.666, 2.724, 5.373], [2.867, 4.555, 15.541], [5.04, 9.894, 9.36], [10.382, 0.863, 14.432], [4.324, 0.111, 5.757], [2.386, 6.914, 5.978], [5.187, 4.408, 6.43], [7.48, 7.823, 7.864], [9.281, 6.722, 12.8], [4.714, 9.126, 6.302], [2.556, 3.998, 7.286], [9.958, 7.407, 11.485], [7.968, 4.181, 11.669], [3.895, 5.851, 15.331], [2.113, 1.335, 12.656], [6.7, 4.818, 6.807], [1.29, 4.928, 7.697], [8.162, 5.533, 12.597], [8.914, 9.45, 9.397], [6.424, 5.795, 22.64], [1.174, 8.549, 20.879], [2.917, 8.692, 17.243], [1.166, 5.821, 20.688], [4.669, 9.772, 17.197], [8.304, 10.203, 17.041], [6.901, 2.856, 15.304], [4.678, 8.55, 20.867], [4.676, 0.575, 20.682], [6.424, 0.544, 22.635], [6.387, 4.795, 19.08], [2.921, 5.796, 22.634], [9.926, 9.668, 21.177], [8.172, 1.832, 22.272], [2.894, 4.664, 18.908], [8.173, 7.08, 22.269], [1.312, 0.652, 18.682], [2.863, 1.898, 18.665], [7.78, 5.08, 16.922], [4.674, 1.833, 22.266], [4.672, 3.299, 20.877], [4.792, 0.809, 18.533], [0.835, 4.139, 17.276], [9.924, 8.233, 22.704], [2.809, 7.227, 18.744], [8.306, 0.94, 18.595], [6.422, 8.236, 22.691], [4.623, 6.013, 18.547], [4.674, 7.085, 22.261], [9.693, 4.62, 19.01], [6.422, 2.986, 22.701], [6.594, 2.004, 18.625], [1.17, 3.296, 20.876], [9.921, 5.791, 22.64], [8.18, 8.545, 20.879], [9.953, 8.697, 17.24], [9.919, 4.415, 21.169], [9.92, 2.984, 22.697], [2.203, 2.064, 15.79], [8.706, 2.691, 17.235], [8.009, 6.174, 18.468], [2.92, 4.417, 21.169], [9.945, 9.932, 19.017], [2.927, 8.235, 22.69], [1.182, 6.02, 18.476], [9.927, 0.543, 22.648], [6.471, 7.154, 14.013], [0.08, 6.257, 13.732], [2.921, 2.985, 22.696], [2.927, 9.668, 21.165], [8.179, 0.57, 20.691], [4.675, 5.82, 20.684], [10.117, 3.555, 14.625], [1.172, 1.832, 22.268], [2.928, 0.544, 22.633], [6.532, 10.037, 18.994], [2.65, 9.342, 15.127], [6.182, 7.323, 18.388], [6.552, 3.484, 17.129], [6.424, 4.417, 21.171], [8.17, 3.292, 20.877], [1.171, 7.082, 22.268], [8.245, 7.668, 16.99], [8.116, 2.883, 12.568], [8.171, 5.82, 20.687], [3.134, 3.301, 17.184], [9.738, 9.841, 12.394], [2.943, 9.87, 19.045], [1.169, 0.574, 20.687], [1.209, 9.963, 17.101], [6.43, 9.668, 21.166], [6.63, 8.916, 17.128], [5.347, 5.653, 14.692], [10.14, 8.938, 15.018], [1.857, 0.687, 14.533], [8.357, 7.745, 13.62], [8.022, 0.26, 14.221], [1.447, 7.883, 14.406], [4.752, 2.14, 17.01], [1.178, 4.54, 14.228], [8.494, 2.265, 14.407], [6.091, 8.511, 15.28], [1.15, 7.362, 16.662], [2.813, 6.464, 14.212]]}, "structure_after_r2SCAN": {"cell_angstrom": [10.5, 10.5, 28.0], "elements": "O O Si O O O O Si O O O Si O O O Si O Si Si O O O O O O O Si O Si Si O O O Si O O Si O Si O Si O O O O Si O O Si O Si O O O O Si O O Si O O Si Si O O Si Si O Si Si O O O O Hf O O O O O O O O O Hf Hf O Hf Hf O O Hf O Hf O O O Hf O Hf Hf O O O O O O Hf Hf O O O Hf Hf O O Hf O Hf O O Hf O O O Hf O O O O Hf Hf O Hf O O O Hf O O O O Hf Hf O O Zr O O Zr O Zr Zr O O O", "tags": "100010011000011001001011001001101010111110011001111100111000010011110011221211122212221211122112112121212221221112121211222212211112221121112121111111111111", "positions_angstrom": [[4.573, 8.807, 10.379], [10.329, 9.98, 5.521], [3.38, 1.358, 6.224], [6.757, 5.049, 8.418], [0.859, 9.347, 9.956], [6.169, 8.656, 5.721], [4.841, 9.188, 7.903], [9.351, 9.7, 13.739], [5.342, 7.287, 12.327], [3.032, 5.545, 5.296], [8.821, 7.913, 5.597], [7.364, 7.682, 6.264], [7.902, 3.769, 6.449], [6.993, 7.691, 10.373], [2.821, 2.512, 10.422], [0.332, 0.782, 6.34], [10.494, 8.426, 7.629], [3.915, 2.201, 9.29], [10.331, 9.633, 8.719], [9.469, 2.91, 8.445], [9.132, 4.449, 10.53], [4.723, 3.605, 9.045], [4.87, 6.157, 9.931], [6.68, 10.044, 9.276], [10.488, 4.592, 6.741], [1.016, 7.548, 5.33], [10.214, 3.543, 9.751], [3.54, 8.05, 5.958], [9.413, 3.357, 6.885], [5.398, 7.467, 10.748], [1.741, 3.888, 12.47], [0.295, 0.471, 7.943], [0.325, 2.436, 10.769], [10.304, 8.426, 5.999], [4.915, 4.628, 16.766], [1.853, 0.997, 5.904], [0.394, 8.726, 11.371], [10.165, 7.221, 18.394], [1.738, 2.497, 11.628], [10.573, 2.185, 18.385], [10.124, 3.514, 17.537], [9.912, 2.078, 6.017], [6.963, 6.157, 5.961], [6.487, 4.383, 10.94], [0.866, 4.57, 9.211], [3.625, 4.202, 6.062], [1.872, 6.428, 7.462], [1.662, 8.424, 12.312], [7.541, 8.69, 9.222], [4.674, 0.89, 9.865], [5.682, 4.788, 9.597], [4.04, 6.842, 16.289], [3.558, 1.579, 7.831], [3.666, 2.724, 5.373], [3.042, 4.275, 15.228], [5.081, 9.931, 9.334], [10.232, 0.628, 14.354], [4.324, 0.111, 5.757], [2.386, 6.914, 5.978], [5.187, 4.408, 6.43], [7.48, 7.823, 7.864], [9.386, 6.735, 12.667], [4.714, 9.126, 6.302], [2.556, 3.998, 7.286], [10.044, 7.292, 11.295], [7.948, 4.242, 11.596], [4.041, 5.634, 15.126], [1.983, 1.355, 12.774], [6.7, 4.818, 6.807], [1.29, 4.928, 7.697], [8.177, 5.597, 12.581], [8.954, 9.393, 9.462], [6.587, 5.875, 22.291], [1.336, 8.629, 20.53], [3.087, 8.685, 16.943], [1.328, 5.901, 20.339], [4.836, 9.752, 16.866], [8.448, 10.23, 16.699], [7.004, 2.687, 15.058], [4.84, 8.631, 20.518], [4.839, 0.656, 20.333], [6.587, 0.625, 22.286], [6.544, 4.834, 18.73], [3.084, 5.876, 22.285], [10.089, 9.749, 20.828], [8.335, 1.912, 21.923], [2.994, 4.709, 18.556], [8.335, 7.161, 21.92], [1.517, 0.79, 18.254], [3.139, 1.954, 18.576], [7.94, 5.094, 16.574], [4.836, 1.914, 21.917], [4.835, 3.379, 20.528], [4.953, 0.803, 18.214], [0.817, 4.339, 16.748], [10.086, 8.314, 22.355], [2.986, 7.281, 18.479], [8.461, 0.978, 18.255], [6.584, 8.316, 22.342], [4.773, 6.052, 18.214], [4.836, 7.166, 21.912], [9.863, 4.687, 18.661], [6.584, 3.066, 22.352], [6.717, 2.023, 18.294], [1.332, 3.376, 20.527], [10.084, 5.872, 22.291], [8.342, 8.626, 20.53], [10.103, 8.718, 16.973], [10.082, 4.496, 20.82], [10.083, 3.064, 22.348], [1.993, 1.845, 16.148], [8.795, 2.725, 16.992], [8.162, 6.193, 18.131], [3.083, 4.497, 20.82], [10.117, 10.05, 18.666], [3.09, 8.315, 22.342], [1.325, 6.101, 18.142], [10.09, 0.623, 22.299], [6.593, 6.99, 13.744], [0.101, 6.2, 13.64], [3.084, 3.065, 22.347], [3.089, 9.748, 20.816], [8.342, 0.65, 20.342], [4.838, 5.901, 20.335], [10.154, 3.287, 14.389], [1.335, 1.912, 21.919], [3.091, 0.624, 22.284], [6.711, 10.066, 18.658], [2.745, 9.322, 14.836], [6.322, 7.349, 18.062], [6.698, 3.487, 16.807], [6.586, 4.497, 20.822], [8.333, 3.372, 20.528], [1.333, 7.163, 21.919], [8.405, 7.687, 16.706], [8.083, 2.878, 12.374], [8.334, 5.9, 20.338], [3.282, 3.259, 17.007], [9.954, 9.736, 12.214], [3.096, 9.93, 18.67], [1.332, 0.654, 20.338], [1.351, 9.926, 16.772], [6.593, 9.748, 20.817], [6.781, 8.92, 16.796], [5.482, 5.5, 14.417], [10.316, 8.785, 14.79], [1.689, 0.602, 14.62], [8.497, 7.914, 13.369], [7.966, 0.018, 13.848], [1.648, 7.772, 14.15], [4.846, 2.112, 16.678], [1.131, 4.452, 14.235], [8.517, 2.007, 14.098], [6.202, 8.307, 15.031], [1.326, 7.343, 16.419], [2.907, 6.286, 14.076]]}, "run_times": ["melt and quench of 2 cells with the learned potential PET-MAD, 64 runs (156 atoms): 1,876 to 5,556 s each on 4 vCPUs (AMD EPYC, Intel Xeon).", "r²SCAN relaxation, 128 runs (156 atoms): 100 to 693 s each on 16 vCPUs (AMD EPYC, Intel Xeon).", "HSE06 single point, 4 runs (156 atoms): 367 to 879 s each on 16 vCPUs (AMD EPYC, Intel Xeon)."]}